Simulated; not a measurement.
{"formula": "KCuPaSe4", "space_group": "P2_1/m", "property": "Bader charges", "method": {"name": "r²SCAN+rVV10, with Bader's analysis of the density", "program": "our DFT code", "known_error": "In our tests on over 100 crystals, our DFT code's and VASP's mean charges of an element differed by 0.01 e in the median, and by about 0.3 e at most, in perchlorates, where our DFT code's match a calculation with all the electrons."}, "notes": ["Sites are numbered by element in the order of the structure's list, and are given only where an element's atoms differ by 0.05 e or more.", "A Bader charge is not an oxidation state: in a salt it's usually smaller, and in an alloy it also counts how the atoms share the space.", "Our own script averages the atoms' charges, and gives any maximum of the density on a bond between two like atoms of a non-metal or metalloid to those atoms.", "Electrons between the atoms, as in an electride, count as an atom's unless the density has a maximum there.", "The values leave out spin–orbit coupling.", "The remaining notes are on the crystal's structure and ground state.", "Few compounds of Pa have been made, so a missing competing phase is likelier than usual."], "structure": {"cell": {"a": 6.924, "b": 5.837, "c": 9.076, "beta": 108.48}, "sites": [["K", "2e", 0.2608, 0.25, 0.4469], ["Cu", "2e", 0.7541, 0.25, 0.8239], ["Pa", "2e", 0.2294, 0.25, 0.9378], ["Se", "2e", 0.9324, 0.25, 0.0925], ["Se", "2e", 0.9455, 0.25, 0.6522], ["Se", "4f", 0.4789, 0.5119, 0.7914]], "relaxed_in": "r²SCAN+rVV10", "starting_structure": "a calculated one from the Alexandria database"}, "values": {"mean_charges_e": {"K": 0.82, "Cu": 0.35, "Pa": 2.12, "Se": -0.82}, "charges_of_unlike_sites_e": {"Se1": -0.91, "Se2": -0.92, "Se3": -0.73}, "mean_basin_volumes_Å3": {"K": 20.9, "Cu": 13.5, "Pa": 19.6, "Se": 30.0}}, "ground_state": {"method": "r²SCAN+rVV10", "program": "our DFT code", "energy_above_hull_meV_per_atom": 0, "magnetic_order": "none"}, "run_times": {"this_property": ["Our DFT code, r²SCAN+rVV10 single point with Bader charges (14 atoms, 270 k-points): 35 s on 16 vCPUs (Intel Xeon)."]}}